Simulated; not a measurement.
{"formula": "Mg2RhAg", "space_group": "Fm-3m", "property": "optical response and colour of a metal", "method": {"name": "r²SCAN", "program": "dft", "known_error": "In our tests on 21 metals, its reflectance near 633 nm missed the measured one by 4 percentage points in the median, but by 19 to 28 in copper, TiN and AuAl₂, and in an earlier test by 38 in VN."}, "notes": ["The spectrum is that of independent particles, without local fields or spin–orbit coupling. The free electrons' damping isn't calculated, but taken as 0.1 eV. The transitions between bands are smeared by 0.1 eV, and their lifetimes, which would smooth peaks and dips, are left out.", "A reflectance is a flat surface's at normal incidence, and the colour is that of its mirror reflection in daylight. They and ε are means over polarisations. The film is free-standing and has that mean ε, and the sunlight is AM1.5G. The sphere is far smaller than the wavelength, and a value for a range is a mean over photon energy. The dip is the lowest clear local minimum from 390 to 750 nm, and its place is only rough.", "r²SCAN puts the filled d bands of Ag too high, so any transitions from them begin too low, in a true metal by some tenths of an eV.", "The lowest plasmon is taken as the first energy at which ε₁ rises through zero with an ε₂ under 2, or under 5 if that zero is sharp. The strongest peak of energy loss can lie far higher. Over 8 eV ε₁ often grazes zero, so the plasmon can be many eV wide, and another zero could have counted. Its energy hasn't been tested against measurement."], "values": {"unscreened_plasma_energy_of_free_electrons_eV": 6.7, "lowest_plasmon_eV": 10.97, "interband_onset_eV": null, "reflectance_percent": {"450 nm": 44, "550 nm": 58, "633 nm": 67, "650 nm": 68}, "permittivity_at_633_nm": {"ε1": -9.8, "ε2": 10}, "dip_in_reflectance": {"wavelength_nm": 460, "reflectance_percent": 44}, "interband_ε2": {"0.5 eV": 40, "0.75 eV": 33, "1 eV": 11, "1.25 eV": 11, "1.5 eV": 12, "2 eV": 9.4, "3 eV": 12, "5 eV": 2.7}, "plasmonic_quality_−ε1/ε2_at_633_nm": 0.95, "colour_CIELAB": {"L*": 81, "a*": 4, "b*": 13, "C*": 14}, "sunlight_absorbed_by_an_opaque_piece_percent": 30, "daylight_through_a_10_nm_film_percent": 41, "absorption_of_a_small_sphere_in_water_um2_per_um3": {"400 to 700 nm": 25, "700 to 1350 nm": 4.8}, "mean_interband_ε2_from_800_to_2500_nm": 20}, "structure": {"cell": {"a": 6.359}, "sites": [["Mg", "8c", 0.25, 0.25, 0.25], ["Rh", "4a", 0, 0, 0], ["Ag", "4b", 0.5, 0.5, 0.5]], "relaxed_in": "r²SCAN", "starting_structure": "a calculated one from the Alexandria database"}, "ground_state": {"method": "r²SCAN", "program": "dft", "energy_above_hull_meV_per_atom": 22, "magnetic_order": "none"}, "notes_on_the_results": {"notes": ["The mean ε₁ first rises through zero at 5.44 eV, but with an ε₂ of 2.6 that is too damped to count as a plasmon. With such a loss a zero counts only if its width is under a fifth of its energy, and this one's width is 1.53 eV. The lowest zero that is sharp, or has little loss, is the plasmon at 10.97 eV.", "Up to 8 eV, the mean ε₂ of the transitions between bands has local peaks of 13 at 1.6 eV, 12 at 3.0 eV and 3.4 at 5.9 eV. It is already over 1 at 0.3 eV, the lowest energy that is looked at, so no onset is given. A clear window, in which it stays under 1 just above the plasmon, is looked for only where the plasmon lies under 5 eV.", "Between 0.5 and 5 eV, a small sphere of it in water absorbs with its most prominent peak at 4.64 eV, where its cross-section for each volume is 140 μm² per μm³ and ε is −2.5 + 3.2i. The sphere's plasmon needs ε₁ near −3.5 and a small ε₂.", "The remaining notes are on the crystal's structure and ground state.", "The crystal's relaxation began in space group I4/mmm with 4 atoms in the primitive cell, and ended within 0.03 Å of the higher symmetry of space group Fm-3m.", "The crystal lies 22 meV per atom above another structure of this formula, one from OQMD in space group P4/mmm."]}, "run_times": {"this_property": ["r²SCAN single point with independent-particle optics (4 atoms, 10×10×10 k-mesh, 55 bands, k·p interpolation between the k-points): 52 s on 4 vCPUs (Intel Xeon)."]}}